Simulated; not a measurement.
{"material": "amorphous Al₂Ti₂O₇ on Si", "family": "amorphous insulators on silicon, germanium and other cubic channels", "design": {"channel": "Si", "host": "Ti", "guest": "Al", "share": 0.5, "nitrogen": 0}, "what": "one periodic stack of amorphous Al₂Ti₂O₇ and Si(001), with two interfaces", "formula": "Al22Ti22O93Si88", "method": "A stack is periodic, with two abrupt interfaces on Si(001), and has no native oxide, interlayer, hydrogen or fixed charge. The insulator has just enough extra anions to take the electrons of the faces' cut bonds. The insulator was melted and quenched between the faces by the learned potential PET-MAD, with every mass set to 25 u, under restraints that keep the channel whole, its back bonds free of anions, the anions apart and the film unpolarised. Then r²SCAN relaxed it for up to about eight steps at one k-point, with the channel's inner planes held, and lined up the two sides by the potentials at their atoms. The insulator's edges are medians over 6 cells of the glass alone, which PET-MAD quenched and r²SCAN relaxed. They are from PBE0 with 1/ε∞ of exact exchange, in one snapshot of PET-MAD's zero-point and 300 K vibrations. The channel's edges are HSE06's at r²SCAN's lattice, with the valence edge raised as spin–orbit coupling raises r²SCAN's. The code is our DFT code, but for the channel's lattice and spin–orbit shift and the glass's ε∞, which are VASP's.", "check_against_measurements": {"summary": "This method failed its check, against internal photoemission from one group on 12 channels and photoemission from seven groups on silicon. Between channels, a change in the insulator's conduction edge over the channel's valence edge was 0.68 eV off (root mean square), where 0.5 was allowed and predicting no change gives 0.70. A change of insulator was 0.69 eV off for electrons, against 0.64, and 0.87 for holes, against 0.92. Without silica, both were about twice as far off as predicting no change. Against internal photoemission, the conduction edges of insulators other than silica lay 0.5 eV too low on silicon, on average, and 0.5 eV too high on germanium. Barriers for holes were 0.7 eV too high on average, and Al₂O₃'s and HfO₂'s on silicon 0.9 to 2.3 eV too high. Nine of the alloy channels weren't compared, SiGe among them. The channel's gap, which the barrier for electrons subtracts, is unchecked, as are the density, the permittivity and the bonds.", "properties": {}}, "caveats": ["The potential feels no long-range field, and it sets where the ions near the interface end up, and so the interface's dipole. Melting eight pairs again in r²SCAN moved their mean barriers by up to 0.7 eV, and the standard errors leave that out.", "A stack has a gap if r²SCAN gives it over 0.3 eV at its one k-point. The others are averaged in, and the mean is unsound if they are the majority.", "By our own rule, a cell is partly crystallised if its cations' strongest Bragg peak is over half a perfect crystal's. Glassy ones have 0.15 to 0.4 of it, and some lie between.", "The hybrid's gaps of these glasses can miss those of real films by about 2 eV either way. Silica's is 9.9 eV against a measured 8.9 (Afanas'ev and Stesmans, 2000)."], "against_photoemission": "This very pair wasn't compared. In the check's Al₂O₃ on Si, the insulator's conduction edge over the channel's valence edge is 1.37 eV below the median of 4 series of measurements (whose values span 0.6 eV), and the barrier for holes is 1.87 eV above the median of 6 series of measurements (whose values span 1.0 eV). In the check's Al₂Hf₂O₇ on Si, the insulator's conduction edge over the channel's valence edge is 0.76 eV below one group's measured value, and the barrier for holes is 1.77 eV above one group's measured value. In the check's AlLaO₃ on Si, the insulator's conduction edge over the channel's valence edge is within 0.1 eV of one group's measured value, and the barrier for holes is 0.36 eV above what follows from that group's gap of the insulator. In the check's TiO₂ on Si, the barrier for holes is 1.13 eV above one group's measured value. This design may miss by another amount.", "this_stack": {"electron_barrier_ev": null, "hole_barrier_ev": null, "r2scan_gap_at_one_k_point_ev": 0.077}, "mean_of_all_stacks": {"electron_barrier_ev": null, "hole_barrier_ev": null, "percent_with_a_gap": 10.0}, "partly_crystallised": false, "strongest_bragg_peak_of_the_cations": 0.243, "mean_atom_of_the_channel_faces": {"bonds_to_insulator_anions": 2.0, "bonds_to_insulator_cations": 0.0, "bonds_along_the_face": 0.0, "share_with_under_four_bonds": 0.0}, "largest_force_left_ev_angstrom": 0.117, "quench_ps": 13.8, "structure_from_learned_potential": {"lattice_angstrom": [[10.88, 0.0, 0.0], [0.0, 10.88, 0.0], [0.0, 0.0, 30.655]], "sites_fractional": [["Si", 0.038, 0.0238, 0.4466], ["Si", 0.2432, 0.2392, 0.4406], ["Si", 0.0324, 0.5216, 0.446], ["Si", 0.2383, 0.7265, 0.4413], ["Si", 0.5104, 0.0269, 0.4395], ["Si", 0.7229, 0.232, 0.4491], ["Si", 0.5271, 0.5257, 0.4504], ["Si", 0.735, 0.7397, 0.4448], ["Si", 0.1293, 0.3803, 0.399], ["Si", 0.378, 0.1339, 0.3944], ["Si", 0.1299, 0.8754, 0.4], ["Si", 0.381, 0.6174, 0.4002], ["Si", 0.6235, 0.3759, 0.4032], ["Si", 0.8758, 0.1249, 0.406], ["Si", 0.6257, 0.8788, 0.4], ["Si", 0.8813, 0.6274, 0.403], ["Si", 0.9975, 0.2512, 0.3575], ["Si", 0.2524, 0.9996, 0.3543], ["Si", 0.0005, 0.7523, 0.3561], ["Si", 0.254, 0.5002, 0.3544], ["Si", 0.5055, 0.2584, 0.3538], ["Si", 0.7542, 0.0036, 0.3569], ["Si", 0.4996, 0.7512, 0.3559], ["Si", 0.7534, 0.5003, 0.3578], ["Si", 0.125, 0.125, 0.3105], ["Si", 0.375, 0.375, 0.3105], ["Si", 0.125, 0.625, 0.3105], ["Si", 0.375, 0.875, 0.3105], ["Si", 0.625, 0.125, 0.3105], ["Si", 0.875, 0.375, 0.3105], ["Si", 0.625, 0.625, 0.3105], ["Si", 0.875, 0.875, 0.3105], ["Si", 0.0, 0.0, 0.2662], ["Si", 0.25, 0.25, 0.2662], ["Si", 0.0, 0.5, 0.2662], ["Si", 0.25, 0.75, 0.2662], ["Si", 0.5, 0.0, 0.2662], ["Si", 0.75, 0.25, 0.2662], ["Si", 0.5, 0.5, 0.2662], ["Si", 0.75, 0.75, 0.2662], ["Si", 0.125, 0.375, 0.2218], ["Si", 0.375, 0.125, 0.2218], ["Si", 0.125, 0.875, 0.2218], ["Si", 0.375, 0.625, 0.2218], ["Si", 0.625, 0.375, 0.2218], ["Si", 0.875, 0.125, 0.2218], ["Si", 0.625, 0.875, 0.2218], ["Si", 0.875, 0.625, 0.2218], ["Si", 0.0, 0.25, 0.1775], ["Si", 0.25, 0.0, 0.1775], ["Si", 0.0, 0.75, 0.1775], ["Si", 0.25, 0.5, 0.1775], ["Si", 0.5, 0.25, 0.1775], ["Si", 0.75, 0.0, 0.1775], ["Si", 0.5, 0.75, 0.1775], ["Si", 0.75, 0.5, 0.1775], ["Si", 0.125, 0.125, 0.1331], ["Si", 0.375, 0.375, 0.1331], ["Si", 0.125, 0.625, 0.1331], ["Si", 0.375, 0.875, 0.1331], ["Si", 0.625, 0.125, 0.1331], ["Si", 0.875, 0.375, 0.1331], ["Si", 0.625, 0.625, 0.1331], ["Si", 0.875, 0.875, 0.1331], ["Si", 0.0005, 0.0025, 0.0864], ["Si", 0.2465, 0.252, 0.0869], ["Si", 0.9991, 0.4979, 0.0885], ["Si", 0.2444, 0.7585, 0.0879], ["Si", 0.5014, 0.9978, 0.0893], ["Si", 0.7472, 0.2531, 0.0893], ["Si", 0.4949, 0.505, 0.0879], ["Si", 0.7469, 0.7523, 0.0876], ["Si", 0.1248, 0.38, 0.0408], ["Si", 0.3734, 0.1197, 0.0462], ["Si", 0.1236, 0.8822, 0.0386], ["Si", 0.3712, 0.6362, 0.0445], ["Si", 0.6172, 0.3746, 0.0451], ["Si", 0.8758, 0.1341, 0.0443], ["Si", 0.6259, 0.8801, 0.042], ["Si", 0.8667, 0.6187, 0.0454], ["Si", 0.9717, 0.2804, 0.9973], ["Si", 0.2786, 0.9895, 0.994], ["Si", 0.0077, 0.7255, 0.0028], ["Si", 0.2281, 0.5347, 0.9992], ["Si", 0.5121, 0.227, 0.0029], ["Si", 0.7316, 0.0335, 0.0004], ["Si", 0.4788, 0.7758, 0.9985], ["Si", 0.7545, 0.4779, 0.9993], ["O", 0.583, 0.5119, 0.7855], ["O", 0.5749, 0.9138, 0.54], ["Al", 0.9432, 0.8238, 0.9109], ["O", 0.2493, 0.614, 0.6154], ["Ti", 0.0285, 0.2422, 0.5898], ["Al", 0.0721, 0.7811, 0.8267], ["O", 0.1391, 0.1347, 0.4505], ["O", 0.9943, 0.5891, 0.6465], ["O", 0.6311, 0.6334, 0.4515], ["O", 0.1166, 0.9368, 0.8245], ["Al", 0.8742, 0.5898, 0.6822], ["Ti", 0.5312, 0.4084, 0.8288], ["Al", 0.6901, 0.6884, 0.6133], ["O", 0.8965, 0.333, 0.5644], ["O", 0.6835, 0.5086, 0.9539], ["Ti", 0.4837, 0.9936, 0.8605], ["O", 0.5168, 0.9839, 0.7132], ["Ti", 0.5716, 0.5839, 0.9176], ["Ti", 0.3933, 0.2059, 0.7813], ["Al", 0.4056, 0.6941, 0.6193], ["O", 0.0727, 0.9195, 0.9107], ["Ti", 0.727, 0.9967, 0.8969], ["O", 0.4398, 0.2633, 0.9591], ["Al", 0.2579, 0.4482, 0.6074], ["Al", 0.5237, 0.5029, 0.5567], ["Al", 0.901, 0.6492, 0.765], ["O", 0.1271, 0.1475, 0.8695], ["Ti", 0.3754, 0.7338, 0.8496], ["O", 0.8256, 0.277, 0.7921], ["O", 0.8924, 0.5076, 0.7316], ["O", 0.6413, 0.6486, 0.5599], ["O", 0.9823, 0.0624, 0.5775], ["O", 0.9745, 0.7193, 0.8671], ["Al", 0.984, 0.8649, 0.7059], ["O", 0.7696, 0.7965, 0.4917], ["O", 0.317, 0.7807, 0.4814], ["O", 0.8052, 0.8593, 0.8825], ["O", 0.3082, 0.2808, 0.4849], ["Al", 0.6873, 0.798, 0.5401], ["O", 0.3292, 0.8936, 0.8739], ["O", 0.2557, 0.0672, 0.9469], ["O", 0.2114, 0.4926, 0.8531], ["O", 0.4455, 0.1564, 0.5542], ["Ti", 0.5909, 0.4465, 0.6499], ["O", 0.5782, 0.0319, 0.6384], ["O", 0.668, 0.1528, 0.5632], ["Ti", 0.1937, 0.9934, 0.8844], ["Ti", 0.0217, 0.1412, 0.6985], ["Al", 0.7371, 0.2973, 0.5507], ["O", 0.7919, 0.0032, 0.9532], ["O", 0.172, 0.1822, 0.5556], ["O", 0.6647, 0.6373, 0.8738], ["O", 0.2139, 0.7149, 0.8359], ["Ti", 0.9423, 0.3851, 0.7753], ["Al", 0.5625, 0.072, 0.5242], ["O", 0.44, 0.0024, 0.4855], ["Ti", 0.8122, 0.6709, 0.8442], ["O", 0.0089, 0.2334, 0.9484], ["Ti", 0.7135, 0.2204, 0.8308], ["O", 0.6228, 0.1329, 0.9889], ["O", 0.8654, 0.3825, 0.9869], ["O", 0.7529, 0.2988, 0.4942], ["Al", 0.1153, 0.0304, 0.5411], ["O", 0.4136, 0.2208, 0.7214], ["O", 0.1184, 0.4245, 0.7847], ["O", 0.5686, 0.7618, 0.6388], ["O", 0.3576, 0.3472, 0.8121], ["O", 0.7371, 0.5665, 0.65], ["Ti", 0.2708, 0.7659, 0.7101], ["O", 0.264, 0.3789, 0.6571], ["O", 0.8097, 0.757, 0.7958], ["O", 0.6428, 0.0608, 0.8443], ["O", 0.4039, 0.7471, 0.5661], ["O", 0.498, 0.4943, 0.5002], ["O", 0.2247, 0.1581, 0.7891], ["O", 0.6194, 0.1193, 0.4664], ["O", 0.8752, 0.5397, 0.812], ["O", 0.4835, 0.7469, 0.7365], ["Al", 0.5151, 0.8969, 0.6618], ["O", 0.5922, 0.2709, 0.6529], ["O", 0.5616, 0.254, 0.7984], ["Ti", 0.3779, 0.8664, 0.5274], ["O", 0.0591, 0.6868, 0.7794], ["O", 0.2919, 0.4948, 0.955], ["O", 0.3936, 0.6459, 0.8967], ["O", 0.1124, 0.399, 0.582], ["O", 0.3854, 0.1208, 0.8762], ["O", 0.1817, 0.1398, 0.6944], ["O", 0.3626, 0.3974, 0.5667], ["Al", 0.3374, 0.2003, 0.9231], ["O", 0.9251, 0.9735, 0.6668], ["Ti", 0.1841, 0.3189, 0.8393], ["O", 0.376, 0.8785, 0.9823], ["Ti", 0.4684, 0.5853, 0.7497], ["O", 0.0253, 0.9827, 0.4968], ["O", 0.283, 0.6093, 0.7354], ["O", 0.8333, 0.1453, 0.8764], ["Ti", 0.0823, 0.6688, 0.6077], ["O", 0.2829, 0.898, 0.7533], ["O", 0.5233, 0.4931, 0.6999], ["Al", 0.9969, 0.4616, 0.5458], ["O", 0.6355, 0.398, 0.5777], ["O", 0.9262, 0.7649, 0.9616], ["O", 0.4419, 0.0466, 0.7957], ["O", 0.3632, 0.812, 0.6609], ["O", 0.4966, 0.8361, 0.8199], ["O", 0.7823, 0.8187, 0.5914], ["O", 0.2597, 0.3211, 0.8963], ["Ti", 0.4564, 0.9038, 0.765], ["Al", 0.3176, 0.482, 0.8994], ["Al", 0.3203, 0.256, 0.5407], ["Ti", 0.2051, 0.571, 0.7966], ["O", 0.9925, 0.4518, 0.4899], ["O", 0.0107, 0.6152, 0.5595], ["O", 0.478, 0.4496, 0.8868], ["O", 0.9883, 0.2663, 0.7341], ["O", 0.1165, 0.6307, 0.9871], ["O", 0.4859, 0.5446, 0.6153], ["O", 0.5678, 0.9499, 0.9088], ["O", 0.8851, 0.7347, 0.7121], ["O", 0.123, 0.792, 0.6913], ["O", 0.3835, 0.5976, 0.8065], ["Al", 0.1631, 0.0101, 0.7755], ["O", 0.0401, 0.8343, 0.6047], ["O", 0.544, 0.7068, 0.9582], ["O", 0.2461, 0.9421, 0.5482], ["O", 0.9931, 0.2217, 0.6448], ["O", 0.0332, 0.9904, 0.7403], ["O", 0.6729, 0.3559, 0.8584], ["O", 0.1333, 0.6291, 0.458], ["Al", 0.5363, 0.1653, 0.6043], ["Ti", 0.9134, 0.9315, 0.6084], ["Al", 0.5139, 0.1358, 0.6829], ["O", 0.3956, 0.158, 0.6415], ["Ti", 0.9819, 0.2144, 0.8901], ["Al", 0.2983, 0.2389, 0.6765], ["O", 0.0104, 0.3363, 0.8512]]}, "structure_after_r2scan": {"lattice_angstrom": [[10.88, 0.0, 0.0], [0.0, 10.88, 0.0], [0.0, 0.0, 30.655]], "sites_fractional": [["Si", 0.0229, 0.0243, 0.4419], ["Si", 0.2398, 0.2265, 0.4415], ["Si", 0.0305, 0.513, 0.4452], ["Si", 0.2318, 0.7207, 0.4407], ["Si", 0.5159, 0.0168, 0.439], ["Si", 0.7182, 0.2302, 0.4484], ["Si", 0.5272, 0.5276, 0.4504], ["Si", 0.7437, 0.731, 0.443], ["Si", 0.131, 0.3727, 0.3997], ["Si", 0.3771, 0.1242, 0.3957], ["Si", 0.1246, 0.8725, 0.4003], ["Si", 0.3799, 0.6177, 0.4006], ["Si", 0.6193, 0.375, 0.4036], ["Si", 0.87, 0.1297, 0.4028], ["Si", 0.6323, 0.8736, 0.3998], ["Si", 0.882, 0.6176, 0.4011], ["Si", 0.9977, 0.2516, 0.3563], ["Si", 0.249, 0.9957, 0.3544], ["Si", 0.9987, 0.7486, 0.3555], ["Si", 0.2535, 0.4978, 0.3549], ["Si", 0.5013, 0.2544, 0.3546], ["Si", 0.7528, 0.0023, 0.3555], ["Si", 0.5001, 0.7503, 0.356], ["Si", 0.75, 0.4965, 0.3569], ["Si", 0.125, 0.125, 0.3105], ["Si", 0.375, 0.375, 0.3105], ["Si", 0.125, 0.625, 0.3105], ["Si", 0.375, 0.875, 0.3105], ["Si", 0.625, 0.125, 0.3105], ["Si", 0.875, 0.375, 0.3105], ["Si", 0.625, 0.625, 0.3105], ["Si", 0.875, 0.875, 0.3105], ["Si", 0.0, 0.0, 0.2662], ["Si", 0.25, 0.25, 0.2662], ["Si", 0.0, 0.5, 0.2662], ["Si", 0.25, 0.75, 0.2662], ["Si", 0.5, 0.0, 0.2662], ["Si", 0.75, 0.25, 0.2662], ["Si", 0.5, 0.5, 0.2662], ["Si", 0.75, 0.75, 0.2662], ["Si", 0.125, 0.375, 0.2218], ["Si", 0.375, 0.125, 0.2218], ["Si", 0.125, 0.875, 0.2218], ["Si", 0.375, 0.625, 0.2218], ["Si", 0.625, 0.375, 0.2218], ["Si", 0.875, 0.125, 0.2218], ["Si", 0.625, 0.875, 0.2218], ["Si", 0.875, 0.625, 0.2218], ["Si", 0.0, 0.25, 0.1775], ["Si", 0.25, 0.0, 0.1775], ["Si", 0.0, 0.75, 0.1775], ["Si", 0.25, 0.5, 0.1775], ["Si", 0.5, 0.25, 0.1775], ["Si", 0.75, 0.0, 0.1775], ["Si", 0.5, 0.75, 0.1775], ["Si", 0.75, 0.5, 0.1775], ["Si", 0.125, 0.125, 0.1331], ["Si", 0.375, 0.375, 0.1331], ["Si", 0.125, 0.625, 0.1331], ["Si", 0.375, 0.875, 0.1331], ["Si", 0.625, 0.125, 0.1331], ["Si", 0.875, 0.375, 0.1331], ["Si", 0.625, 0.625, 0.1331], ["Si", 0.875, 0.875, 0.1331], ["Si", 0.0021, 0.0005, 0.087], ["Si", 0.2478, 0.2507, 0.0875], ["Si", 0.9991, 0.4985, 0.0886], ["Si", 0.2455, 0.7572, 0.0876], ["Si", 0.5018, 0.997, 0.0895], ["Si", 0.7469, 0.2533, 0.0898], ["Si", 0.4961, 0.504, 0.0881], ["Si", 0.7483, 0.7506, 0.0878], ["Si", 0.1272, 0.3797, 0.0419], ["Si", 0.3737, 0.119, 0.0461], ["Si", 0.123, 0.8802, 0.038], ["Si", 0.3723, 0.6329, 0.0442], ["Si", 0.6175, 0.374, 0.0448], ["Si", 0.8761, 0.1322, 0.046], ["Si", 0.6267, 0.8774, 0.0424], ["Si", 0.8676, 0.6188, 0.0445], ["Si", 0.9738, 0.2784, 0.0012], ["Si", 0.281, 0.9849, 0.995], ["Si", 0.0096, 0.7228, 0.0016], ["Si", 0.2297, 0.5316, 0.9992], ["Si", 0.5143, 0.2246, 0.0033], ["Si", 0.732, 0.0321, 0.0028], ["Si", 0.4802, 0.7727, 0.9994], ["Si", 0.7587, 0.4739, 0.9999], ["O", 0.5912, 0.5091, 0.7792], ["O", 0.6421, 0.9389, 0.5384], ["Al", 0.9534, 0.8212, 0.9088], ["O", 0.2573, 0.593, 0.6102], ["Ti", 0.029, 0.2306, 0.5889], ["Al", 0.0826, 0.7786, 0.8245], ["O", 0.136, 0.1216, 0.4552], ["O", 0.0072, 0.5837, 0.6489], ["O", 0.6334, 0.6333, 0.4541], ["O", 0.1303, 0.9345, 0.8224], ["Al", 0.8773, 0.5884, 0.6806], ["Ti", 0.5338, 0.419, 0.8268], ["Al", 0.6991, 0.7006, 0.613], ["O", 0.8954, 0.3212, 0.5655], ["O", 0.6894, 0.5061, 0.9538], ["Ti", 0.4937, 0.9874, 0.8597], ["O", 0.5164, 0.9832, 0.7088], ["Ti", 0.5784, 0.5825, 0.9184], ["Ti", 0.4051, 0.208, 0.7831], ["Al", 0.4023, 0.6928, 0.615], ["O", 0.0891, 0.9074, 0.9085], ["Ti", 0.735, 0.0022, 0.8993], ["O", 0.4456, 0.2596, 0.9584], ["Al", 0.2597, 0.4215, 0.6104], ["Al", 0.5701, 0.5358, 0.5512], ["Al", 0.9047, 0.6413, 0.7639], ["O", 0.1272, 0.1417, 0.8713], ["Ti", 0.3883, 0.7286, 0.8478], ["O", 0.8454, 0.2692, 0.7983], ["O", 0.8906, 0.5032, 0.7296], ["O", 0.6604, 0.6705, 0.5574], ["O", 0.9689, 0.0515, 0.5757], ["O", 0.9803, 0.7169, 0.8643], ["Al", 0.99, 0.8586, 0.7087], ["O", 0.7999, 0.7786, 0.4885], ["O", 0.3116, 0.764, 0.4828], ["O", 0.8246, 0.8781, 0.8805], ["O", 0.3055, 0.2699, 0.4862], ["Al", 0.727, 0.8109, 0.5369], ["O", 0.3384, 0.8844, 0.8719], ["O", 0.2592, 0.0619, 0.9477], ["O", 0.2181, 0.4893, 0.8529], ["O", 0.4134, 0.1014, 0.553], ["Ti", 0.5894, 0.4508, 0.6426], ["O", 0.5556, 0.0442, 0.6329], ["O", 0.6203, 0.1886, 0.5611], ["Ti", 0.2053, 0.9874, 0.882], ["Ti", 0.0203, 0.1285, 0.7011], ["Al", 0.7318, 0.3005, 0.5497], ["O", 0.7937, 0.9995, 0.9557], ["O", 0.1504, 0.1689, 0.5495], ["O", 0.6737, 0.6402, 0.8742], ["O", 0.2265, 0.7107, 0.8301], ["Ti", 0.945, 0.3829, 0.7731], ["Al", 0.562, 0.0677, 0.5256], ["O", 0.4531, 0.9758, 0.4856], ["Ti", 0.8208, 0.6544, 0.8436], ["O", 0.0213, 0.2251, 0.9538], ["Ti", 0.7222, 0.2316, 0.8354], ["O", 0.625, 0.1306, 0.9891], ["O", 0.8685, 0.3778, 0.9863], ["O", 0.7557, 0.2935, 0.4938], ["Al", 0.0791, 0.0285, 0.5311], ["O", 0.4175, 0.2223, 0.7228], ["O", 0.114, 0.4115, 0.7854], ["O", 0.5738, 0.7695, 0.6364], ["O", 0.3631, 0.3504, 0.8112], ["O", 0.7424, 0.5744, 0.6477], ["Ti", 0.2808, 0.7643, 0.7118], ["O", 0.2473, 0.3754, 0.6636], ["O", 0.8068, 0.7397, 0.7958], ["O", 0.6454, 0.0752, 0.8489], ["O", 0.3993, 0.7846, 0.5687], ["O", 0.5013, 0.4984, 0.502], ["O", 0.2342, 0.1602, 0.7952], ["O", 0.6119, 0.1209, 0.4655], ["O", 0.8836, 0.5253, 0.8105], ["O", 0.4808, 0.7463, 0.7362], ["Al", 0.5076, 0.9025, 0.6558], ["O", 0.5655, 0.2827, 0.6478], ["O", 0.5684, 0.2603, 0.8011], ["Ti", 0.3481, 0.8753, 0.524], ["O", 0.0601, 0.6785, 0.7793], ["O", 0.292, 0.4905, 0.9544], ["O", 0.3974, 0.6443, 0.8961], ["O", 0.1149, 0.3859, 0.5813], ["O", 0.3846, 0.1073, 0.8772], ["O", 0.1828, 0.1325, 0.7114], ["O", 0.3627, 0.3212, 0.5807], ["Al", 0.3427, 0.1914, 0.924], ["O", 0.9339, 0.9672, 0.6689], ["Ti", 0.187, 0.306, 0.8415], ["O", 0.3784, 0.8747, 0.9822], ["Ti", 0.4722, 0.5818, 0.7459], ["O", 0.9777, 0.9878, 0.4904], ["O", 0.2883, 0.6048, 0.7371], ["O", 0.834, 0.1594, 0.8824], ["Ti", 0.0896, 0.6533, 0.6065], ["O", 0.2911, 0.9033, 0.7523], ["O", 0.5198, 0.5069, 0.6916], ["Al", 0.9962, 0.4491, 0.5454], ["O", 0.6635, 0.4251, 0.5767], ["O", 0.9319, 0.7585, 0.9586], ["O", 0.4566, 0.0476, 0.7951], ["O", 0.363, 0.8025, 0.6593], ["O", 0.5062, 0.835, 0.8186], ["O", 0.8069, 0.8153, 0.5934], ["O", 0.272, 0.314, 0.8953], ["Ti", 0.4646, 0.906, 0.7627], ["Al", 0.3238, 0.4781, 0.8995], ["Al", 0.3058, 0.2207, 0.5397], ["Ti", 0.2146, 0.5602, 0.7975], ["O", 0.9915, 0.4437, 0.4898], ["O", 0.0036, 0.6017, 0.5614], ["O", 0.4849, 0.45, 0.8863], ["O", 0.9669, 0.2578, 0.7292], ["O", 0.1189, 0.6278, 0.9866], ["O", 0.4911, 0.5525, 0.6046], ["O", 0.5776, 0.9378, 0.907], ["O", 0.8892, 0.7306, 0.712], ["O", 0.1308, 0.7916, 0.6952], ["O", 0.3987, 0.585, 0.8073], ["Al", 0.1722, 0.0172, 0.7728], ["O", 0.0603, 0.8223, 0.6075], ["O", 0.5458, 0.7027, 0.9588], ["O", 0.2007, 0.9301, 0.5361], ["O", 0.0264, 0.1969, 0.6445], ["O", 0.0299, 0.9838, 0.7438], ["O", 0.6835, 0.3778, 0.8557], ["O", 0.1284, 0.6227, 0.4578], ["Al", 0.4842, 0.1812, 0.6006], ["Ti", 0.9331, 0.9204, 0.6111], ["Al", 0.5023, 0.1358, 0.6797], ["O", 0.3669, 0.1513, 0.646], ["Ti", 0.9897, 0.2136, 0.896], ["Al", 0.2843, 0.236, 0.6843], ["O", 0.027, 0.3414, 0.8618]]}, "definitions": "The barrier for holes is the channel's valence edge less the insulator's, and that for electrons is the insulator's conduction edge less the channel's. By our own rule, the glass's valence edge passes over one filled level for every 20 anions, which in oxides usually puts it 0.2 to 0.7 eV under the highest, and with nitrogen can put it further. Its conduction edge passes over up to as many empty levels that are spread over fewer than ten atoms.", "notes_on_the_results": {"why_null": "Most of this design's stacks have no gap, so charge can cross their interfaces and pin the line-up. The mean barriers are left null, as are those of each stack with no gap."}, "run_times": ["r²SCAN and HSE06 on the channel's crystal in our DFT code (8 atoms): 26 s on 16 vCPUs (Intel Xeon).", "melt, quench and vibrations of the glass with PET-MAD, 6 runs (110 atoms): 818 to 1,363 s each on 4 vCPUs (Intel Xeon).", "r²SCAN relaxation of the glass in our DFT code, 6 runs (110 atoms): 114 to 442 s each on 16 vCPUs (AMD EPYC, Intel Xeon).", "levels of the glass in our DFT code, once with HSE06 and twice with dielectric-dependent PBE0, 6 runs (110 atoms): 258 to 387 s each on 16 vCPUs (AMD EPYC, Intel Xeon).", "melt and quench of the insulator on the channel with PET-MAD, 10 runs (225 atoms): 564 to 2,998 s each on 16 vCPUs (AMD EPYC, Intel Xeon).", "r²SCAN relaxation of the stack in our DFT code, 10 runs (225 atoms): 128 to 226 s each on 16 vCPUs (AMD EPYC, Intel Xeon)."]}